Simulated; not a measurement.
{"formula": "Rh3Ir7", "space_group": "C2/m", "property": "electric field gradients and quadrupole couplings", "method": {"name": "r²SCAN", "program": "dft", "known_error": "These runs use's own PAW data, which differ from the ground state's."}, "notes": ["The gradients are for atoms at rest. Vzz is the tensor's principal value of largest size. A coupling is the size of eQVzz/h, for the isotope's tabulated quadrupole moment Q (Stone, IAEA, INDC(NDS)-0833, 2021). A site's number counts its element's sites in the structure's order.", "Spin–orbit coupling is left out, which can move the gradients at and beside Ir. In our tests it moved some heavy elements' by next to nothing, and Bi's in Bi₂Se₃ by over half."], "caution": "Some of these results are doubtful; see the notes after them.", "structure": {"cell": {"a": 13.809, "b": 3.83, "c": 5.417, "beta": 101.25}, "sites": [["Rh", "2a", 0, 0, 0], ["Rh", "4i", 0.1988, 0, 0.5996], ["Ir", "2c", 0, 0, 0.5], ["Ir", "4i", 0.2004, 0, 0.0998], ["Ir", "4i", 0.399, 0, 0.1993], ["Ir", "4i", 0.4006, 0, 0.7008]], "relaxed_in": "r²SCAN", "starting_structure": "a calculated one from the Alexandria database"}, "values": {"sites": {"Rh1": {"Vzz_1e21_V_per_m2": -0.79, "asymmetry": 0.62}, "Rh2": {"Vzz_1e21_V_per_m2": 0.27, "asymmetry": 0.55}, "Ir1": {"Vzz_1e21_V_per_m2": -2.07, "asymmetry": 0.22, "Vzz_axis": "along b", "isotope": "191Ir", "quadrupole_coupling_size_MHz": 40.8, "highest_NQR_line_MHz": 20.6}, "Ir2": {"Vzz_1e21_V_per_m2": 1.06, "asymmetry": 0.46, "Vzz_axis": "at 60° to its shortest bond (to Ir)", "isotope": "191Ir", "quadrupole_coupling_size_MHz": 20.8, "highest_NQR_line_MHz": 10.8}, "Ir3": {"Vzz_1e21_V_per_m2": -2.56, "asymmetry": 0.36, "Vzz_axis": "at 58° to its shortest bond (to Ir)", "isotope": "191Ir", "quadrupole_coupling_size_MHz": 50.4, "highest_NQR_line_MHz": 25.7}, "Ir4": {"Vzz_1e21_V_per_m2": -1.67, "asymmetry": 0.35, "Vzz_axis": "at 37° to its shortest bond (to Ir)", "isotope": "191Ir", "quadrupole_coupling_size_MHz": 32.9, "highest_NQR_line_MHz": 16.8}}}, "ground_state": {"method": "r²SCAN", "program": "dft", "energy_above_hull_meV_per_atom": 10, "magnetic_order": "none"}, "notes_on_the_results": {"notes": ["At Ir3, a coarser mesh of k-points changes the gradient by 5%.", "At Ir4, a coarser mesh of k-points changes the gradient by 11%.", "By Löwdin's projections in the DFT code, Ir1's d orbitals hold 7.85 electrons, and dxy + dx²−y² − (dxz + dyz)/2 − dz² is +0.02, with z along the axis of Vzz; Ir3's d orbitals hold 7.83 electrons, and dxy + dx²−y² − (dxz + dyz)/2 − dz² is +0.01, with z along the axis of Vzz; Ir4's d orbitals hold 7.85 electrons, and dxy + dx²−y² − (dxz + dyz)/2 − dz² is +0.02, with z along the axis of Vzz. These counts move charge from anions to cations, so they compare only between sites with like neighbours, and to about 0.03 electron. A positive imbalance makes Vzz more positive, but uneven p orbitals, which aren't counted, often outweigh it.", "The gradient at Ir1, Ir2, Ir3 and Ir4 is less sure than the known error says.", "At Rh1 and Rh2, a coarser mesh of k-points may change the gradient by up to a quarter, or by 0.04 × 10²¹ V/m² where it is small."]}, "run_times": {"this_property": ["r²SCAN single point with electric field gradients (10 atoms, 3,240 k-points): 70 s on 16 vCPUs (Intel Xeon).", "r²SCAN single point with electric field gradients on a coarser k-mesh as a check (10 atoms, 1,500 k-points): 26 s on 16 vCPUs (Intel Xeon).", "r²SCAN single point (10 atoms, 756 k-points): 26 s on 16 vCPUs (AMD EPYC).", "Together these used 33 vCPU-minutes."]}}